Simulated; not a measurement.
{"formula": "Ti2V2O7", "space_group": "P1", "property": "band gap", "method": {"name": "HSE06, without phonons or spin–orbit coupling", "program": "dft", "known_error": "In our tests on seven magnetic oxides of Ti or V, HSE06's gap was 0.9 to 2.2 eV wider than the measured one."}, "notes": ["The least direct gap is taken within one spin.", "HSE06 can hold up moments and open a false gap in a compound that is really a metal, as many with one d electron or a mixed valence are.", "Coordinates of k are in the reciprocal axes of the conventional cell.", "The remaining notes are on the crystal's structure and ground state.", "r²SCAN+U can choose the wrong magnetic order, or give one to a crystal that really has none.", "With a U, an order of the d orbitals can distort a crystal far more than it really does."], "caution": "The crystal's structure or ground state is in some doubt; see the notes after the results.", "structure": {"cell": {"a": 5.086, "b": 5.223, "c": 5.331, "alpha": 103.14, "beta": 103.51, "gamma": 92.72}, "sites": [["Ti", "1a", 0, 0, 0], ["Ti", "1a", 0.0188, 0.2503, 0.5436], ["V", "1a", 0.4654, 0.8149, 0.5677], ["V", "1a", 0.5639, 0.4347, 0.9595], ["O", "1a", 0.1564, 0.9667, 0.3453], ["O", "1a", 0.2721, 0.5358, 0.6795], ["O", "1a", 0.2752, 0.1013, 0.8558], ["O", "1a", 0.5174, 0.6393, 0.2585], ["O", "1a", 0.7404, 0.1508, 0.6942], ["O", "1a", 0.7805, 0.699, 0.8377], ["O", "1a", 0.8527, 0.2796, 0.2024]], "relaxed_in": "r²SCAN+U (U = 1.4 eV on Ti and 1 eV on V)", "starting_structure": "a calculated one from the Alexandria database"}, "values": {"band_gap_eV": 2.04, "gap_type": "between opposite spins", "valence_top_at": "zone-boundary point k = (0.5, 0, 0)", "conduction_bottom_at": "zone-boundary point k = (0.5, 0.5, −0.5)", "least_direct_gap_eV": 2.23, "least_direct_gap_at": "zone-boundary point k = (0.5, −0.5, 0)", "sizes_of_the_largest_moments_within_atomic_spheres_μB": {"V": 1.42, "O": 0.13}}, "ground_state": {"method": "r²SCAN+U", "program": "dft", "energy_above_hull_meV_per_atom": 86, "band_gap_eV": 1.05, "magnetic_order": "ferromagnetic", "kind_of_order_is_decided_in_this_method": false}, "notes_on_the_results": {"notes": ["The valence top is in the majority spin, and the conduction bottom in the other.", "The remaining notes are on the crystal's structure and ground state.", "The crystal's relaxation began in space group P-1 with 11 atoms in the primitive cell, and didn't keep that symmetry.", "The magnetic order is undecided, since the lowest states are too close to rank with confidence.", "The gap depends on the order: in r²SCAN+U and on the same k-points, another state, with opposed spins and no net moment, has a gap that is 0.15 eV wider."]}, "run_times": {"this_property": ["HSE06 single point with band energies (11 atoms, 60 k-points, bands at 10 k-points, spin-polarised): 69 s on 16 vCPUs (AMD EPYC)."]}}